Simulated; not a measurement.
{"formula": "CsYSnBr6", "space_group": "P312", "property": "spin–orbit splittings at the band edges", "method": {"name": "r²SCAN with spin–orbit coupling", "program": "dft", "known_error": "In our tests on 11 semiconductors with no atom heavier than tellurium, r²SCAN's split-off energies were typically 5% under the measured ones (in Carrier and Wei, arXiv:cond-mat/0403409), while its gaps are usually too narrow, and its spin splittings have had only one test against measurement (Sakano et al., arXiv:1205.3005)."}, "notes": ["The bands, and so the gap, were made self-consistent with spin–orbit coupling, with no atom moved.", "Coordinates of k are in the reciprocal axes of the conventional cell.", "The remaining notes are on the crystal's structure and ground state.", "The gap of a halide in r²SCAN+rVV10 is typically 25 to 35% too narrow, by our tests.", "With spin–orbit coupling a gap in r²SCAN+rVV10 is usually too narrow, so it needn't be nearer the real one than the gap without."], "structure": {"cell": {"a": 7.557, "c": 7.457}, "sites": [["Cs", "1a", 0, 0, 0], ["Y", "1d", "1/3", "2/3", 0.5], ["Sn", "1f", "2/3", "1/3", 0.5], ["Br", "6l", 0.0166, 0.3896, 0.2779]], "relaxed_in": "r²SCAN+rVV10", "starting_structure": "a calculated one from the Alexandria database"}, "values": {"r²SCAN_gap_without_the_coupling_eV": 3.66, "r²SCAN_gap_with_the_coupling_eV": 3.45, "valence_top_at": "near k = (0.67, −0.33, 0.33)", "conduction_bottom_at": "near k = (0.67, −0.33, 0.24)", "valence_spin_splitting_meV": 69, "conduction_spin_splitting_meV": 230}, "ground_state": {"method": "r²SCAN+rVV10", "program": "dft", "energy_above_hull_meV_per_atom": 49, "magnetic_order": "none"}, "notes_on_the_results": {"notes": ["Without the coupling, neither edge is a threefold level that lies clear of the other bands, so no split-off energy is given.", "Spins at the valence edge: the band's two branches lie 69 meV apart, with their spins along [0 0 1]. The edge is a valley away from the k-points at which time reversal makes them meet, so it has no linear coefficient. Of such points the band comes nearest to the edge at L, 90 meV lower, near which its branches part by 2αk, with α of 0.24 eV Å roughly along [0 1 0], 0.12 along [2 1 0], and next to nothing at right angles to both.", "Spins at the conduction edge: the band's two branches lie 235 meV apart, with their spins along [0 0 1]. The edge is a valley away from the k-points at which time reversal makes them meet, so it has no linear coefficient. Of such points the band comes nearest to the edge at A, 187 meV higher, near which its branches part by 2αk, with α of 0.20 eV Å across [0 0 1] and 0.09 along it."]}, "run_times": {"this_property": ["r²SCAN single point, 2 runs (9 atoms): 6 s (3×3×3 k-mesh) and 12 s (5×5×5 k-mesh) on 4 vCPUs (Intel Xeon).", "r²SCAN single point with band energies, 3 runs (9 atoms, 3×3×3 k-mesh): from 12 s (bands at 11 k-points) to 20 s (bands at 40 k-points) on 4 vCPUs (Intel Xeon), summing to 47 s.", "r²SCAN+SOC single point with band energies (9 atoms, 3×3×3 k-mesh, with a search for the band edges over many further k-points): 26 s on 16 vCPUs (AMD EPYC).", "Together these used 11 vCPU-minutes."]}}